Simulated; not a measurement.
{"material": "amorphous Si₄₇Al₃₂B₂₁ oxynitride with 5% N", "family": "silicate glasses and oxynitrides", "design": {"base": "Si", "second": "B", "second_percent": 21, "third": "Al", "third_percent": 32, "fourth": null, "fourth_percent": 0, "nitrogen": 5}, "nominal_atomic_percent": {"Al": 11.88, "B": 7.8, "N": 3.14, "O": 59.72, "Si": 17.45}, "method": "One cell of this glass, which learned potentials quenched from the melt and DFT then relaxed. One cell's values scatter about the glass's. Springs kept the hot anions from pairing. So fast a quench leaves more disorder than a real glass has, and the composition may really crystallise or unmix. VASP then calculated the cells in r²SCAN+rVV10 at one k-point, without spin. A cell counts as relaxed if no force is over 0.15 eV/Å. A learned potential proposes how the ions follow a strain or a field, and directions in which it slides are pinned. That can leave one cell's modulus a fifth too high. The moduli are Voigt's averages, an upper bound. Neighbours are counted within 1.32 times the cation's usual distance to its three nearest anions, and their means are over the cations. The mean bond length averages each kind of bond's median. The formation energy is from the elements' crystals and molecules, whose runs had their own cutoff and k-meshes, with no correction. The electrons' responses are plain r²SCAN's. The spectrum is of independent electrons on a finer mesh, with the empty bands raised by HSE06's shift. Tauc's line is fitted where α is 30,000 to 200,000 per cm, and no gap is given where it ends well below the cells' lowest transitions. The index is at 633 nm, from ε∞ in a finite field, with that spectrum's dispersion.", "check_against_measurements": {"summary": "Against measurements on dense films and bulk glasses of oxides and oxynitrides, this method's mean error, and its root-mean-square error in a change, were: density 1% low and 5% (45 cases); Young's modulus 18% low and 21% (29 cases); index 1% high and 3% (34 cases); dielectric constant κ 3% low and 37% (76 cases); Tauc gap 13% low and 23% (31 cases, and 1 with no value). Over amorphous materials of all sorts, they were 1% high and 2% for 50 bond lengths, and 1% high and 13% for 53 coordination numbers. No formation energy or thermal conductivity was compared.", "properties": {"density": {"bar": "met", "least_change_taken_as_resolved": "12%"}, "Young's modulus": {"bar": "missed, with an error in a change of 21% (23% among films), against a bar of 11% and 64% for predicting no change", "least_change_taken_as_resolved": "26%"}, "refractive index": {"bar": "missed, with an error in a change of 4.1% among films, against a bar of 3.5% and 19% for predicting no change", "least_change_taken_as_resolved": "7%"}, "dielectric constant κ": {"bar": "missed, with an error in a change of 37% (45% among films), against a bar of 15% and 90% for predicting no change", "least_change_taken_as_resolved": "57%"}, "Tauc gap": {"bar": "missed, with an error in a change of 23%, against a bar of 9% and 39% for predicting no change", "least_change_taken_as_resolved": "26%"}, "mean bond length": {"bar": "missed, with an error in a change of 2.7% among films, against a bar of 2% and 22% for predicting no change", "least_change_taken_as_resolved": "4%"}, "mean coordination number": {"bar": "missed, with an error in a change of 13% (15% among films), against a bar of 10% and 69% for predicting no change", "least_change_taken_as_resolved": "17%"}}}, "atoms_in_the_cell": {"Al": 11, "B": 8, "N": 3, "O": 58, "Si": 17}, "density_g_per_cm3": 2.487, "youngs_modulus_gpa": 82.103, "mean_coordination": 3.861, "mean_bond_length_angstrom": 1.638, "formation_energy_ev_per_atom": -2.801, "bulk_modulus_gpa": 55.445, "shear_modulus_gpa": 32.757, "failures": [], "structure_from_the_learned_potential": {"cubic_cell_side_angstrom": 10.723, "positions_angstrom": {"Al": [[1.717, 5.928, 8.946], [7.371, 8.21, 5.61], [1.304, 0.249, 3.475], [10.617, 8.872, 4.803], [7.197, 5.28, 4.641], [4.733, 4.243, 4.234], [1.593, 1.914, 6.626], [4.664, 9.57, 4.729], [4.451, 1.104, 7.207], [7.312, 1.804, 1.847], [10.546, 8.418, 9.453]], "B": [[3.38, 7.635, 7.95], [9.589, 6.608, 4.99], [6.348, 4.142, 0.996], [0.856, 0.478, 9.872], [10.453, 2.294, 8.638], [9.161, 0.105, 3.062], [3.812, 4.213, 0.643], [10.589, 7.372, 7.032]], "N": [[0.043, 7.789, 0.441], [4.03, 5.185, 5.634], [1.603, 1.784, 2.432]], "O": [[6.332, 3.781, 5.036], [9.023, 5.929, 10.637], [0.353, 7.094, 8.325], [3.584, 5.555, 0.541], [5.963, 1.503, 2.94], [10.56, 1.011, 9.18], [8.837, 1.318, 2.621], [3.523, 3.272, 3.577], [9.503, 3.138, 9.175], [2.69, 8.184, 0.78], [7.048, 7.262, 9.4], [4.254, 7.893, 4.897], [7.399, 3.533, 1.464], [3.932, 10.589, 3.539], [0.183, 6.943, 4.221], [1.49, 1.855, 4.873], [7.117, 8.777, 7.168], [0.042, 8.623, 6.548], [8.433, 9.735, 2.632], [2.806, 3.344, 0.617], [10.217, 10.499, 3.942], [3.917, 0.938, 1.178], [2.583, 8.442, 7.161], [0.872, 5.34, 10.32], [4.828, 0.909, 8.885], [6.484, 9.288, 4.433], [4.646, 7.253, 2.056], [5.78, 9.799, 1.971], [6.588, 1.108, 0.426], [1.642, 9.693, 4.872], [7.252, 1.821, 8.845], [9.951, 6.377, 6.368], [9.036, 8.923, 8.933], [6.66, 9.905, 9.459], [1.134, 4.322, 3.894], [1.81, 1.217, 10.436], [1.178, 9.816, 2.119], [0.921, 9.791, 10.075], [2.605, 4.776, 7.98], [8.823, 5.59, 4.421], [10.538, 5.53, 2.008], [3.961, 10.374, 6.186], [5.878, 1.579, 6.326], [2.234, 6.39, 2.675], [0.421, 2.702, 7.575], [4.574, 7.165, 7.43], [8.937, 7.998, 4.855], [1.78, 0.298, 7.234], [5.095, 3.714, 0.802], [5.278, 3.861, 7.516], [2.904, 7.194, 9.105], [7.831, 3.487, 7.066], [6.518, 5.665, 0.768], [3.277, 2.553, 6.811], [6.436, 6.626, 5.573], [7.255, 4.509, 9.4], [7.157, 7.572, 2.496], [5.928, 5.326, 3.257]], "Si": [[1.233, 8.896, 0.847], [2.54, 1.784, 1.033], [0.833, 5.769, 3.226], [6.029, 6.515, 2.132], [4.727, 6.722, 5.879], [4.898, 0.444, 2.359], [6.356, 3.074, 6.542], [7.991, 3.231, 8.681], [2.354, 9.807, 6.376], [7.472, 8.741, 8.728], [3.201, 6.835, 1.462], [7.548, 5.926, 10.102], [1.936, 2.903, 3.654], [6.271, 0.755, 9.628], [10.528, 6.119, 0.503], [6.969, 9.167, 2.819], [3.735, 4.186, 7.038]]}}, "structure_relaxed_by_dft": {"cubic_cell_side_angstrom": 10.693, "positions_angstrom": {"Al": [[1.715, 5.893, 8.937], [7.336, 8.195, 5.587], [1.316, 0.257, 3.482], [10.595, 8.844, 4.78], [7.182, 5.25, 4.615], [4.731, 4.199, 4.2], [1.59, 1.903, 6.599], [4.621, 9.542, 4.713], [4.439, 1.091, 7.189], [7.303, 1.829, 1.86], [10.502, 8.385, 9.453]], "B": [[3.397, 7.585, 7.955], [9.562, 6.59, 4.987], [6.332, 4.143, 0.97], [0.854, 0.466, 9.826], [10.42, 2.295, 8.612], [9.143, 0.131, 3.077], [3.806, 4.204, 0.612], [10.583, 7.357, 7.027]], "N": [[0.054, 7.751, 0.463], [4.016, 5.149, 5.597], [1.576, 1.779, 2.399]], "O": [[6.325, 3.747, 5.007], [8.983, 5.932, 10.599], [0.375, 7.082, 8.323], [3.592, 5.551, 0.54], [5.943, 1.528, 2.939], [10.514, 1.01, 9.156], [8.817, 1.349, 2.642], [3.508, 3.252, 3.53], [9.48, 3.145, 9.166], [2.702, 8.189, 0.776], [6.998, 7.251, 9.362], [4.219, 7.866, 4.883], [7.382, 3.552, 1.469], [3.908, 10.58, 3.528], [0.193, 6.934, 4.214], [1.496, 1.824, 4.845], [7.074, 8.77, 7.14], [0.082, 8.607, 6.529], [8.407, 9.731, 2.647], [2.792, 3.343, 0.587], [10.201, 10.48, 3.951], [3.907, 0.954, 1.162], [2.595, 8.408, 7.185], [0.857, 5.299, 10.3], [4.806, 0.934, 8.875], [6.44, 9.266, 4.416], [4.632, 7.245, 2.073], [5.758, 9.788, 1.95], [6.588, 1.128, 0.441], [1.654, 9.653, 4.862], [7.234, 1.817, 8.819], [9.927, 6.365, 6.37], [9.001, 8.886, 8.908], [6.63, 9.885, 9.45], [1.128, 4.304, 3.902], [1.822, 1.201, 10.37], [1.172, 9.79, 2.13], [0.895, 9.757, 10.054], [2.605, 4.755, 7.957], [8.809, 5.566, 4.412], [10.48, 5.491, 2.019], [3.943, 10.335, 6.182], [5.875, 1.543, 6.309], [2.213, 6.367, 2.646], [0.419, 2.699, 7.544], [4.582, 7.115, 7.408], [8.913, 7.987, 4.856], [1.767, 0.293, 7.231], [5.092, 3.699, 0.736], [5.276, 3.83, 7.488], [2.929, 7.131, 9.112], [7.83, 3.463, 7.038], [6.488, 5.665, 0.756], [3.275, 2.531, 6.777], [6.418, 6.605, 5.532], [7.221, 4.502, 9.364], [7.145, 7.56, 2.48], [5.914, 5.298, 3.239]], "Si": [[1.231, 8.873, 0.857], [2.521, 1.787, 1.006], [0.822, 5.747, 3.223], [6.013, 6.502, 2.13], [4.71, 6.684, 5.849], [4.88, 0.465, 2.347], [6.354, 3.042, 6.513], [7.97, 3.227, 8.659], [2.332, 9.754, 6.383], [7.433, 8.725, 8.7], [3.196, 6.831, 1.453], [7.51, 5.922, 10.062], [1.92, 2.887, 3.623], [6.249, 0.766, 9.618], [10.486, 6.084, 0.515], [6.942, 9.154, 2.809], [3.732, 4.167, 7.007]]}}, "run_times": ["melt and quench on the learned potential PET-MAD-S 1.6 (with VASP's single points, to correct its pressure), 6 runs (97 atoms): 5,519 to 5,736 s each on 4 vCPUs (AMD EPYC).", "r²SCAN+rVV10 relaxation in VASP, 6 runs (97 atoms): 286 to 665 s each on 16 vCPUs (AMD EPYC).", "r²SCAN response to a field in VASP, 4 runs (97 atoms): 571 to 1,305 s each on 16 vCPUs (AMD EPYC, Intel Xeon).", "r²SCAN+rVV10 force constants in VASP, 4 runs (97 atoms): 421 to 651 s each on 16 vCPUs (AMD EPYC).", "r²SCAN+rVV10 elastic constants in VASP, 6 runs (97 atoms): 509 to 1,043 s each on 16 vCPUs (AMD EPYC, Intel Xeon).", "HSE06 levels in VASP, 4 runs (97 atoms): 63 to 171 s each on 16 vCPUs (AMD EPYC, Intel Xeon).", "r²SCAN optical spectrum in VASP, 4 runs (97 atoms): 450 to 712 s each on 16 vCPUs (AMD EPYC).", "r²SCAN response to a field in VASP (again, by damped steps, as the Born charges had missed their sum rule), 2 runs (97 atoms): 2,014 to 2,084 s each on 16 vCPUs (AMD EPYC)."]}